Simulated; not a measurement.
{"formula": "Li3Y(BO3)2", "space_group": "P2_1/c", "property": "large polarons", "method": {"name": "r²SCAN, by Fröhlich's model and Feynman's solution of it, from the band masses, the Born charges and the vibrations at Γ", "program": "dft", "known_error": "In our tests on six simple semiconductors and halides, the electrons' coupling lay within 20% of the value that follows from measurements in five (listed by Devreese, arXiv:cond-mat/0004497) and was half of it in CuCl (whose measured phonon we took from memory), and holes, edges of d or f bands and compounds of Pb, Bi or Po weren't tested."}, "notes": ["Masses are in electron masses, at the polar phonons' energy from each band edge, and α is the Fröhlich coupling. The model leaves out short-range forces, which can trap a carrier whatever its α.", "Here k is in the reciprocal vectors of the cell that is given.", "The remaining notes are on the crystal's structure and ground state.", "The gap in r²SCAN is typically 20 to 30% too narrow, by our tests."], "caution": "Some of these results are doubtful; see the notes after them.", "values": {"electron_frohlich_coupling": 2.61, "electron_polaron_binding_meV": 197, "electron_polaron_mass_m_e": 1.1, "hole_frohlich_coupling": 6.43, "hole_polaron_binding_meV": null, "hole_polaron_mass_m_e": null, "mean_longitudinal_polar_phonon_meV": 73}, "structure": {"cell": {"a": 8.618, "b": 6.38, "c": 9.989, "beta": 116.78}, "sites": [["Li", "4e", 0.1027, 0.2452, 0.4791], ["Li", "4e", 0.2065, 0.56, 0.1666], ["Li", "4e", 0.3356, 0.7209, 0.5403], ["Y", "4e", 0.3186, 0.0268, 0.3008], ["B", "4e", 0.0401, 0.6621, 0.8208], ["B", "4e", 0.4457, 0.1708, 0.1075], ["O", "4e", 0.0927, 0.7084, 0.7119], ["O", "4e", 0.121, 0.2107, 0.6921], ["O", "4e", 0.1629, 0.5573, 0.9467], ["O", "4e", 0.2941, 0.0612, 0.0604], ["O", "4e", 0.4431, 0.6781, 0.2405], ["O", "4e", 0.4889, 0.2123, 0.5142]], "relaxed_in": "r²SCAN", "starting_structure": "a calculated one from the Materials Cloud three-dimensional crystals database, as copied in the data set Massive Atomic Diversity"}, "ground_state": {"method": "r²SCAN", "program": "dft", "energy_above_hull_meV_per_atom": 0, "magnetic_order": "none"}, "notes_on_the_results": {"notes": ["ε∞ is 2.79 and ε₀ is 7.56, and 1/ε∞ − 1/ε₀, as a mean over directions, is 0.226. The longitudinal polar modes that screen most lie between 34 and 173 meV. One mean stands for them only roughly.", "Electrons, at Γ: the conductivity mass is 0.65, and α uses ⟨√m⟩² = 0.66. Summed over the polar modes, α is 2.61, and with a mean phonon of 73 meV the length √(ħ/2mω) is 8.9 Å. The polaron is bound by 197 meV, and its mass is 1.1.", "Holes, at the zone-boundary point k = (0.5, 0, 0): the conductivity mass is 3.5, and α uses ⟨√m⟩² = 4.0. Summed over the polar modes, α is 6.43, and with a mean phonon of 73 meV the length √(ħ/2mω) is 3.6 Å. The polaron is bound by 529 meV, and its mass is 80. With the band's anisotropy, the coupling is taken to add to the polaron's mass as α = 7.57 would in a round band. By direction and band, the masses run from about 1.7 to 7.5 or more, so one mass stands for them only roughly. The polaron's binding and mass count as no value, since so strongly coupled a carrier may well trap itself and hop, which a large polaron's model doesn't describe."]}, "run_times": {"this_property": ["r²SCAN DFPT Γ-point phonons, permittivity and Born charges with their ground state (48 atoms, 24 k-points, further k-points of its own for the field's response): 2.8 min on 16 vCPUs (Intel Xeon).", "r²SCAN single point with band energies, 2 runs (48 atoms, 24 k-points, bands at 105 k-points): 58 to 59 s each on 16 vCPUs (Intel Xeon).", "Together these used 76 vCPU-minutes."]}}